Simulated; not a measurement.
{"formula": "Ba2Zn2Si3", "space_group": "Cmcm", "property": "relaxed structure and formation energy", "method": {"name": "r²SCAN", "program": "dft", "known_error": "On alloys and other crystals with few anions or none in our tests, it missed measured formation enthalpies by 0.05 eV per atom and volumes by 1.5% on average. Its competing phases and elements may have used any of our builds. Put on one zero, their energies agreed within 0.13 meV per atom in nine of ten, but about one magnetic run in fifty ended in another state."}, "notes": ["A learned potential took the relaxation's first steps, and DFT finished it. No distortion of lower symmetry was looked for, except any that an order of spins or orbitals brings, so the crystal may be unstable against one.", "The hull is built from a list of measured and predicted phases of these elements, in the same method. Most of those were relaxed by a learned potential and then loosely by DFT, which in a few left the potential's cell as it was.", "The states at the Fermi level are averaged over about 0.1 eV.", "A label such as Ba1 counts that element's sites, in the structure's order.", "The formation energy is relative to bcc Ba, hcp Zn and diamond Si.", "Our list of phases has no other structure of this formula, so none was compared."], "values": {"formation_energy_eV_per_atom": -0.32, "energy_above_hull_meV_per_atom": 129, "cohesive_energy_eV_per_atom": 3.32, "band_gap_eV": 0.0, "states_at_fermi_level_per_eV_per_atom": 0.4, "unenhanced_sommerfeld_coefficient_mJ_per_K2_per_mol_of_atoms": 0.93, "density_g_per_cm3": 4.93, "volume_Å3_per_atom": 23.56, "magnetic_order": "none", "dimensions_of_bonding": 3, "is_polar": false, "nearest_neighbours_Å": {"Si–Si": 2.36, "Zn–Si": 2.53, "Ba–Zn": 3.27, "Ba–Si": 3.29}, "neighbours": {"Ba1": "9 Si (1 at 3.29, 4 at 3.40 and 4 at 3.47 Å), 4 Zn at 3.76 Å and 5 Ba (2 at 3.94 and 3 at 4.00 Å)", "Ba2": "6 Zn (2 at 3.27 and 4 at 3.34 Å), 8 Si (2 at 3.33, 4 at 3.43 and 2 at 3.65 Å) and 3 Ba at 4.00 Å", "Zn": "4 Si (1 at 2.53, 1 at 2.75 and 2 at 2.99 Å), 1 Zn at 2.62 Å and 5 Ba (1 at 3.27, 2 at 3.34 and 2 at 3.76 Å) [2 more Zn at 3.74 Å]", "Si1": "6 Zn (2 at 2.75 and 4 at 2.99 Å) and 5 Ba (1 at 3.29, 2 at 3.33 and 2 at 3.65 Å)", "Si2": "2 Si at 2.36 and 2.37 Å, 1 Zn at 2.53 Å and 6 Ba (2 at 3.40, 2 at 3.43 and 2 at 3.47 Å)"}, "lowest_mixture_of_other_formulas": [{"formula": "Ba2ZnSi3", "space_group": "Fmmm", "share_of_atoms": 0.756, "formation_energy_eV_per_atom": -0.501, "structure_is_from": "Alexandria"}, {"formula": "BaZn2Si2", "space_group": "I4/mmm", "share_of_atoms": 0.126, "formation_energy_eV_per_atom": -0.352, "structure_is_from": "the Materials Project"}, {"formula": "BaZn13", "space_group": "Fm-3c", "share_of_atoms": 0.118, "formation_energy_eV_per_atom": -0.216, "structure_is_from": "the Materials Project"}], "energy_above_that_mixture_meV_per_atom": 129}, "structure": {"cell": {"a": 5.099, "b": 18.866, "c": 6.857}, "sites": [["Ba", "4c", 0, 0.0517, 0.25], ["Ba", "4c", 0, 0.8395, 0.25], ["Zn", "8f", 0, 0.3192, 0.5592], ["Si", "4c", 0, 0.2262, 0.25], ["Si", "8f", 0, 0.4439, 0.078]], "relaxed_in": "r²SCAN", "before_relaxation": {"source": "a calculated one from the Alexandria database", "space_group": "Cmcm", "cell": {"a": 5.079, "b": 19.021, "c": 6.926}, "sites": [["Ba", "4c", 0, 0.0511, 0.25], ["Ba", "4c", 0, 0.8405, 0.25], ["Zn", "8f", 0, 0.3188, 0.5593], ["Si", "4c", 0, 0.2254, 0.25], ["Si", "8f", 0, 0.4441, 0.0784]]}}, "notes_on_the_results": {"notes": ["No moments survive from a start with parallel spins."]}, "run_times": {"relaxation_and_ground_state": ["The learned potential PET-MAD, first guess at the structure, which DFT may not use (14 atoms): 14 s on 4 vCPUs (AMD EPYC).", "r²SCAN single point, 2 runs (14 atoms): 18 s (135 k-points, light settings) and 53 s (36 k-points, spin-polarised) on 4 vCPUs (Intel Xeon).", "r²SCAN single point, 2 runs (14 atoms): 6 s (288 k-points) and 11 s (135 k-points, spin-polarised, light settings) on 16 vCPUs.", "r²SCAN relaxation (14 atoms, 144 k-points, 6 steps): 14 s on 16 vCPUs (Intel Xeon).", "r²SCAN single point with band energies (14 atoms, 162 k-points, bands at 152 k-points): 17 s on 16 vCPUs (Intel Xeon).", "Together these used 18 vCPU-minutes."]}}